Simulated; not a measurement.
{"material": "amorphous As₂₃Sn₁₂Te₆₅", "family": "selector and phase-change alloys", "design": {"base": "Te", "second": "As", "second_percent": 23, "third": "Sn", "third_percent": 12, "fourth": null, "fourth_percent": 0}, "nominal_atomic_percent": {"As": 23.0, "Sn": 12.0, "Te": 65.0}, "method": "One cell of this glass, which learned potentials quenched from the melt and DFT then relaxed. One cell's values scatter about the glass's. The melts were cooled under a load, which was chosen to bring six trial glasses near their measured densities. So fast a quench leaves more disorder than a real glass has, and the composition may really crystallise or unmix. VASP then calculated the cells in r²SCAN+rVV10 at one k-point, without spin. A cell counts as relaxed if no force is over 0.15 eV/Å. A learned potential proposes how the ions follow a strain or a field, and directions in which it slides are pinned. That can leave one cell's modulus a fifth too high. The moduli are Voigt's averages, an upper bound. Neighbours are counted within 0.4 Å of the sum of their covalent radii but not across four-membered rings, and their means are over the atoms. The mean bond length averages each kind of bond's median. The formation energy is from the elements' crystals and molecules, whose runs had their own cutoff and k-meshes, with no correction. The electrons' responses are plain r²SCAN's. The spectrum is of independent electrons on a finer mesh, with the empty bands raised by HSE06's shift. Tauc's line is fitted where α is 100,000 to 400,000 per cm. The index is at 1550 nm, from that spectrum alone. The index leaves out the defects' absorption, below the Tauc gap or under 0.25 eV in r²SCAN. A nearly gapless cell's index can be a fifth from the others'.", "check_against_measurements": {"summary": "Against measurements on chalcogenide films and glasses, this method's mean error, and its root-mean-square error in a change, were: density 3% low and 4% (32 cases, and 1 with no value); Young's modulus 14% low and 20% (32 cases); index 7% high and 11% (18 cases); dielectric constant κ 4% high and 24% (8 cases, and 2 with no value); Tauc gap 22% low and 29% (27 cases). Over amorphous materials of all sorts, they were 1% high and 2% for 50 bond lengths, and 1% high and 13% for 53 coordination numbers. Between like materials the Tauc gap did no better than predicting no change. There were too few cases to judge dielectric constant κ. No formation energy or thermal conductivity was compared.", "properties": {"density": {"bar": "met", "least_change_taken_as_resolved": "10%"}, "Young's modulus": {"bar": "missed, with an error in a change of 20%, against a bar of 13% and 44% for predicting no change", "least_change_taken_as_resolved": "22%"}, "refractive index": {"bar": "missed, with an error in a change of 11%, against a bar of 3.5% and 22% for predicting no change", "least_change_taken_as_resolved": "13%"}, "mean bond length": {"bar": "missed, with an error in a change of 2.7% among films, against a bar of 2% and 22% for predicting no change", "least_change_taken_as_resolved": "4%"}, "mean coordination number": {"bar": "missed, with an error in a change of 13% (15% among films), against a bar of 10% and 69% for predicting no change", "least_change_taken_as_resolved": "17%"}}, "failed": {"Tauc gap, between like materials": "an error in a change of 29%, against a bar of 9% and 24% for predicting no change"}}, "atoms_in_the_cell": {"As": 22, "Sn": 12, "Te": 63}, "density_g_per_cm3": 5.66, "youngs_modulus_gpa": 20.722, "mean_coordination": 2.557, "mean_bond_length_angstrom": 2.796, "formation_energy_ev_per_atom": 0.046, "refractive_index": 4.857, "tauc_gap_ev": 0.496, "bulk_modulus_gpa": 20.328, "shear_modulus_gpa": 7.79, "hse06_gap_between_levels_at_gamma_ev": 0.557, "failures": ["It gave no response to a field. Its gap in r²SCAN is under 0.25 eV, which is too narrow for a finite field."], "structure_from_the_learned_potential": {"cubic_cell_side_angstrom": 14.606, "positions_angstrom": {"As": [[2.758, 2.459, 13.421], [9.526, 14.137, 0.168], [8.45, 3.398, 12.944], [4.986, 2.194, 3.412], [2.446, 3.88, 0.859], [11.916, 4.945, 14.184], [7.928, 4.471, 10.724], [5.903, 12.887, 10.52], [2.686, 8.548, 2.084], [0.494, 1.868, 12.526], [5.716, 9.642, 4.105], [10.675, 2.859, 12.046], [3.01, 4.483, 12.0], [3.966, 7.749, 7.024], [7.302, 10.933, 7.967], [12.512, 12.688, 5.171], [13.927, 13.663, 6.963], [6.526, 4.692, 5.497], [12.153, 1.612, 6.502], [4.325, 0.095, 10.824], [10.291, 11.325, 12.928], [3.151, 11.088, 13.414]], "Sn": [[1.703, 1.873, 6.228], [12.543, 13.618, 11.086], [10.015, 6.554, 7.324], [7.838, 14.332, 11.877], [13.686, 5.07, 9.041], [0.745, 6.689, 5.401], [1.145, 13.724, 3.325], [1.283, 7.813, 11.685], [9.361, 0.266, 4.218], [11.753, 8.131, 11.102], [4.681, 9.647, 10.293], [13.148, 11.305, 0.982]], "Te": [[6.516, 13.434, 8.025], [7.834, 2.379, 6.131], [10.481, 8.913, 0.744], [5.426, 3.295, 1.047], [4.611, 7.283, 4.436], [11.156, 4.694, 2.061], [3.148, 10.568, 3.919], [11.546, 0.951, 13.732], [4.633, 0.014, 13.466], [4.469, 1.525, 7.13], [9.25, 5.563, 14.261], [12.948, 0.556, 4.015], [0.741, 13.782, 12.806], [8.381, 1.524, 1.462], [4.357, 3.906, 8.581], [6.722, 6.503, 11.88], [3.225, 6.147, 14.165], [14.245, 11.091, 3.811], [1.958, 10.803, 11.042], [12.812, 10.811, 12.357], [4.824, 9.107, 13.172], [1.326, 1.973, 9.995], [8.565, 10.841, 1.714], [3.514, 12.562, 1.986], [14.403, 3.616, 0.577], [1.833, 13.345, 6.217], [12.846, 5.743, 6.164], [10.455, 9.297, 8.42], [12.472, 9.92, 6.577], [6.526, 12.567, 13.897], [13.725, 11.877, 8.836], [6.085, 9.233, 1.544], [8.016, 5.498, 3.459], [5.817, 2.883, 10.763], [12.841, 7.383, 13.859], [14.127, 8.015, 9.426], [2.775, 4.892, 5.923], [7.54, 8.454, 10.088], [14.16, 14.087, 0.791], [8.789, 8.2, 4.702], [4.779, 10.385, 7.245], [9.885, 1.721, 9.821], [1.245, 9.798, 0.194], [7.123, 12.908, 4.36], [9.707, 12.435, 10.627], [10.514, 14.242, 7.008], [7.083, 6.251, 7.59], [1.648, 9.032, 6.64], [3.463, 7.033, 9.883], [10.387, 3.502, 5.685], [8.801, 11.136, 5.858], [2.343, 1.846, 3.321], [13.679, 3.963, 3.234], [5.93, 0.011, 2.088], [0.503, 7.212, 2.646], [1.97, 13.704, 9.994], [5.822, 6.071, 1.387], [11.417, 8.917, 4.029], [10.956, 5.511, 10.068], [9.124, 8.954, 12.793], [0.387, 4.917, 11.989], [10.707, 12.801, 2.195], [12.76, 1.781, 9.615]]}}, "structure_relaxed_by_dft": {"cubic_cell_side_angstrom": 14.827, "positions_angstrom": {"As": [[2.85, 2.454, 13.255], [9.687, 14.24, 14.647], [8.629, 3.355, 13.023], [4.903, 2.036, 3.607], [2.372, 3.512, 0.642], [11.835, 4.752, 14.574], [8.121, 4.422, 10.781], [6.409, 13.46, 10.418], [2.594, 8.944, 2.435], [0.566, 1.687, 12.647], [5.508, 10.369, 4.229], [10.896, 2.938, 12.103], [2.938, 4.704, 12.1], [4.095, 7.957, 7.12], [7.572, 11.481, 8.067], [12.504, 13.014, 5.304], [13.986, 13.94, 7.134], [6.675, 4.281, 5.308], [12.436, 1.609, 6.572], [4.534, 0.148, 10.808], [10.725, 11.741, 12.985], [4.611, 11.008, 14.465]], "Sn": [[1.788, 2.124, 6.593], [12.942, 14.002, 11.026], [9.96, 6.589, 7.211], [8.419, 14.77, 11.78], [13.846, 5.416, 9.257], [0.809, 6.92, 5.613], [0.762, 14.219, 3.429], [1.096, 8.136, 12.062], [9.528, 0.189, 3.8], [11.913, 8.113, 11.86], [4.813, 9.402, 10.52], [13.528, 10.965, 0.998]], "Te": [[6.837, 13.972, 7.87], [8.262, 2.233, 5.959], [10.37, 8.985, 0.872], [5.548, 3.186, 1.265], [4.904, 7.846, 4.587], [11.37, 4.35, 2.329], [2.841, 11.051, 4.227], [11.718, 0.798, 13.565], [4.841, 14.793, 13.427], [4.556, 1.98, 7.415], [9.247, 5.392, 14.602], [12.854, 0.605, 4.025], [0.996, 13.951, 13.35], [8.529, 1.327, 1.212], [4.17, 4.056, 9.274], [7.733, 6.838, 11.995], [2.926, 6.027, 14.619], [14.434, 11.537, 3.971], [2.979, 11.188, 11.825], [13.176, 10.878, 12.678], [5.227, 8.7, 13.354], [0.909, 1.767, 10.025], [8.724, 11.082, 1.779], [3.133, 13.015, 1.996], [14.584, 3.15, 0.621], [1.675, 13.933, 6.29], [13.066, 6.117, 6.33], [10.361, 9.389, 8.247], [12.564, 10.175, 6.735], [6.61, 12.654, 13.855], [13.873, 11.784, 8.688], [5.951, 9.64, 1.723], [8.067, 5.324, 3.29], [5.872, 3.107, 11.267], [12.937, 7.181, 14.376], [13.985, 8.356, 9.859], [2.95, 5.317, 6.33], [7.315, 8.246, 9.664], [14.118, 13.932, 0.722], [8.859, 7.786, 4.529], [4.93, 10.734, 7.823], [9.683, 1.894, 9.955], [1.47, 10.044, 0.34], [7.282, 13.194, 4.364], [10.254, 12.769, 10.595], [10.627, 14.602, 7.09], [6.989, 5.935, 7.359], [1.816, 9.321, 6.76], [3.044, 7.299, 10.041], [10.714, 3.63, 5.924], [8.817, 11.307, 5.791], [2.279, 2.138, 3.664], [14.041, 4.066, 3.203], [5.424, 14.691, 2.067], [0.452, 7.54, 2.908], [2.506, 13.321, 10.188], [5.354, 5.921, 1.41], [11.359, 8.339, 3.529], [11.081, 5.771, 10.357], [9.416, 9.452, 12.634], [0.398, 5.23, 12.22], [10.942, 12.917, 1.967], [12.931, 1.879, 9.756]]}}, "run_times": ["melt and quench on a learned NEP in LAMMPS, and an anneal on PET-MAD-S 1.6, 6 runs (97 to 103 atoms): 1,506 to 1,629 s each on 4 vCPUs (AMD EPYC).", "r²SCAN+rVV10 relaxation in VASP, 6 runs (97 to 103 atoms): 502 to 2,234 s each on 16 vCPUs (AMD EPYC, Intel Xeon).", "a step, with no result, 4 runs: 107 to 157 s each on 16 vCPUs (AMD EPYC).", "r²SCAN+rVV10 elastic constants in VASP, 6 runs (97 to 103 atoms): 907 to 2,640 s each on 16 vCPUs (AMD EPYC, Intel Xeon).", "HSE06 levels in VASP, 4 runs (97 to 103 atoms): 201 to 282 s each on 16 vCPUs (AMD EPYC, Intel Xeon).", "r²SCAN optical spectrum in VASP, 4 runs (97 to 103 atoms): 488 to 1,106 s each on 16 vCPUs (AMD EPYC, Intel Xeon)."]}